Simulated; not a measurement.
{"formula": "Y3Ga3AlGe2", "space_group": "P-62m", "property": "optical response and colour of a metal", "method": {"name": "r²SCAN", "program": "dft", "known_error": "In our tests on 21 metals, its reflectance near 633 nm missed the measured one by 4 percentage points in the median, but by 19 to 28 in copper, TiN and AuAl₂, and in an earlier test by 38 in VN."}, "notes": ["The spectrum is that of independent particles, without local fields or spin–orbit coupling. The free electrons' damping isn't calculated, but taken as 0.1 eV. The transitions between bands are smeared by 0.1 eV, and their lifetimes, which would smooth peaks and dips, are left out.", "A reflectance is a flat surface's at normal incidence, and the colour is that of its mirror reflection in daylight. They and ε are means over polarisations. The film is free-standing and has that mean ε, and the sunlight is AM1.5G. The sphere is far smaller than the wavelength, and a value for a range is a mean over photon energy. The dip is the lowest clear local minimum from 390 to 750 nm, and its place is only rough.", "The lowest plasmon is taken as the first energy at which ε₁ rises through zero with an ε₂ under 2, or under 5 if that zero is sharp. The strongest peak of energy loss can lie far higher. Over 8 eV ε₁ often grazes zero, so the plasmon can be many eV wide, and another zero could have counted. Its energy hasn't been tested against measurement."], "structure": {"cell": {"a": 7.163, "c": 4.109}, "sites": [["Y", "3f", 0.4042, 0, 0], ["Ga", "3g", 0.7541, 0, 0.5], ["Al", "1a", 0, 0, 0], ["Ge", "2d", "1/3", "2/3", 0.5]], "relaxed_in": "r²SCAN", "starting_structure": "a calculated one from the Alexandria database"}, "values": {"unscreened_plasma_energy_of_free_electrons_eV": 2.43, "polarisation_of_plasmon_and_onset": "none, as they are those of the mean ε", "lowest_plasmon_eV": 14.82, "interband_onset_eV": null, "reflectance_percent": {"450 nm": 55, "550 nm": 55, "633 nm": 59, "650 nm": 59}, "permittivity_at_633_nm": {"ε1": -1.8, "ε2": 26}, "dip_in_reflectance": {"wavelength_nm": 450, "reflectance_percent": 55}, "interband_ε2": {"0.5 eV": 70, "0.75 eV": 44, "1 eV": 45, "1.25 eV": 45, "1.5 eV": 40, "2 eV": 25, "3 eV": 27, "5 eV": 6.2}, "plasmonic_quality_−ε1/ε2_at_633_nm": 0.07, "colour_CIELAB": {"L*": 80, "a*": 2, "b*": 0, "C*": 2}, "sunlight_absorbed_by_an_opaque_piece_percent": 39, "daylight_through_a_10_nm_film_percent": 18, "width_of_hyperbolic_range_eV": 0.0, "absorption_of_a_small_sphere_in_water_um2_per_um3": {"400 to 700 nm": 11, "700 to 1350 nm": 3.5}, "mean_interband_ε2_from_800_to_2500_nm": 46}, "ground_state": {"method": "r²SCAN", "program": "dft", "energy_above_hull_meV_per_atom": 120, "magnetic_order": "none"}, "notes_on_the_results": {"notes": ["The mean ε₁ first rises through zero at 0.23 eV, but with an ε₂ of 144 that is too damped to count as a plasmon. The lowest zero that is sharp, or has little loss, is the plasmon at 14.82 eV.", "The mean ε₂ of the transitions between bands is already over 1 at 0.3 eV, the lowest energy that is looked at, so no onset is given. A clear window, in which it stays under 1 just above the plasmon, is looked for only where the plasmon lies under 5 eV.", "At 633 nm, depending on the polarisation, it reflects 61% across c and 53% along c, a contrast of 8 points.", "The absorption of a small sphere of it in water has no strong, clear peak between 0.5 and 5 eV, but rises to 73 μm² per μm³ by 5 eV. The sphere's plasmon needs ε₁ near −3.5 and a small ε₂.", "From 0.57 eV to 1.66 eV, ε₁ is negative for one polarisation and positive for another, and that is the widest of several such stretches. But to count as hyperbolic it has to be larger in size than ε₂ in both, and no such range is 0.05 eV wide. Within that stretch it comes nearest at 1.12 eV, where ε is 27 + 51i across c and −9.1 + 41i along c."]}, "run_times": {"this_property": ["r²SCAN single point with independent-particle optics (9 atoms, 396 k-points, 122 bands, k·p interpolation between the k-points): 82 s on 4 vCPUs (AMD EPYC)."]}}